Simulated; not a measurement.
{"step": "CH3CHCH* → CH3CCH* + H*", "face": "ScSi(010)", "about": "Part of a network of reactions for the thermal atomic layer deposition of ScSi on itself. The slab was cut from the crystal at rev-vdW-DF2's lattice (a = 3.975, b = 9.870, c = 3.658 Å), and is 7.6 Å thick, with its lowest 50% of atoms held and Sc and Si outermost. In rev-vdW-DF2 it had the lowest surface energy of 26 endings of 9 low-index faces that aren't polar, each in its smallest cell, at chemical potentials midway between those of the film's equilibria with its two neighbouring solids. In rev-vdW-DF2's tests of this slab with Cl, CO and an adatom, a finer k-mesh than the energies' moved an energy of adsorption by up to 0.01 eV (0.6%), a wider cell (where the site was the same) by 0.007 eV (0.3%), and more held layers by 0.02 eV (1.1%), where the percentages are of those energies' mean size. Its low work function can bring the program's warning of density in the vacuum, but 7.5 Å more vacuum moved the energies of HN(CH₃)₂, CH₃ and Br by at most 0.001 eV (0.1% of their binding).", "method": "Plane-wave PAW DFT in our DFT code. rev-vdW-DF2 made the structures and vibrations, from starts that learned potentials proposed, and r²SCAN+rVV10, optB88-vdW and RPBE are single points on those structures. optB88-vdW is close kin to rev-vdW-DF2, so their agreement shows little, and RPBE has no dispersion, so it binds large fragments too weakly. A star marks what is adsorbed. Each fragment is alone in its cell on a clean face, where a film that grows is crowded and rough. Energies are electronic, with no zero-point energy unless they say so. The slab is Sc32Si32, with its lowest 32 atoms held, in a cell of 1.16 nm² by 25 Å, with a dipole correction. Its k-mesh is 2×2 shifted for structures and 3×3 for energies, which are extrapolated from a Gaussian smearing of 0.2 eV. Each energy had a search for lower electronic states. rev-vdW-DF2's also tested for a magnet, and the other methods have spin only where it found one. Wavenumbers are with the slab held still, so by the reduced mass the stretch of a bond to one of its atoms is too low, by up to about half where that atom is much the lighter. Reactants and products are each at their lowest found, and apart, from runs that aren't among those timed here. Atoms count as bonded within 1.22 times the sum of their covalent radii plus 0.1 Å, and hollows of different stacking aren't told apart.", "search": "The learned potential PET-MAD began 18 scans and 40 guesses with the bonds half made, and refined the lowest, which it also tried at 24 other places. Another learned potential climbed from 32 copies of the lowest tops. DFT tried 4 of the lowest paths, and a lower one may exist. Moves between sites and conformers are taken to be faster than the step. One calculator jumped between all these structures, which is the likely cause of any warning on its trajectory's energy.", "known_errors": ["Against 15 barriers of small molecules on Ru, Rh, Ir and NiAl, derived from measurements (three are those of functionals that match molecular beams, one of them RPBE), the mean absolute error was 0.41 eV (46% of the mean size) in rev-vdW-DF2, 0.50 (55%) in r²SCAN+rVV10, 0.35 (39%) in optB88-vdW and 0.16 (18%) in RPBE. On average rev-vdW-DF2 put the 7 from the gas 0.56 eV (77%) too low, the 5 splittings on the surface 0.29 eV (31%) too low and the 3 recombinations 0.28 eV (22%) too high. In rev-vdW-DF2, 29 differences between them of over 0.2 eV (0.87 on average) were 58% off, and 86% had the right sign. So rev-vdW-DF2 missed our pass mark (0.2 eV and 25%, with differences under 50% off and 85% right in sign). RPBE met it. Trends between faces are barely tested. No measured case had a halogen, a precursor or a large ligand, or was on Mo or a silicide.", "A random 162 steps were searched again on PET-MAD alone, about three times as hard and from another seed. In rev-vdW-DF2 its top was over 0.1 eV lower (about 14% of a typical barrier) in 24, and that much higher in 11. Only 10 of the lower ones were converged saddles that lead to the products, and those were at most 0.5 eV lower.", "As a test of the program alone, VASP made r²SCAN+rVV10 single points on the same structures for 1099 steps of smaller fragments without spin. Its barriers differed from our DFT code's by a mean 0.004 eV (0.6% of their mean size), and by at most 0.03."], "outcome": "The top is a saddle that was converged on DFT's forces, with a negative curvature along its mode. DFT relaxations from its two sides gave the structures before and after it. Those could stop at 0.05 eV/Å, so either may be a shelf and no true minimum.", "top_above_the_reactants_eV": {"rev-vdW-DF2": 1.19, "r²SCAN+rVV10": 1.3, "optB88-vdW": 1.21, "RPBE": 1.3, "range": "0.11 eV, 9% of their mean size (0.11 eV without RPBE)"}, "reaction_energy_eV": {"rev-vdW-DF2": 0.23, "r²SCAN+rVV10": 0.29, "optB88-vdW": 0.28, "RPBE": 0.58, "range": "0.35 eV, 101% of their mean size (0.06 eV without RPBE)", "signs": "agree"}, "rates": {"about": "By transition-state theory, at kT/h over the highest in free energy of the top and the two sides, with no tunnelling, diffusion or count of equivalent paths. Where two fragments meet, a constant is per site, and is to be multiplied by both coverages. The adsorbate's atoms vibrate harmonically on a rigid slab, with imaginary modes and those under 50 cm⁻¹ raised to that, which understates the entropy of what is loosely bound.", "°C": [200, 300, 400], "forward": {"rev-vdW-DF2_zero_point_change_to_the_top_eV": -0.22, "rev-vdW-DF2_prefactor_over_the_top_at_300_°C_per_s": "9.8e+12", "log10_rate_constant_per_s": {"rev-vdW-DF2": [2.6, 4.5, 5.8], "r²SCAN+rVV10": [1.4, 3.5, 5.0], "optB88-vdW": [2.4, 4.3, 5.7], "RPBE": [1.3, 3.5, 5.0], "range": [1.3, 1.0, 0.8], "range_without_RPBE": [1.2, 1.0, 0.8]}}, "backward": {"rev-vdW-DF2_zero_point_change_to_the_top_eV": -0.08, "rev-vdW-DF2_prefactor_over_the_top_at_300_°C_per_s": "1.1e+14", "log10_rate_constant_per_s": {"rev-vdW-DF2": [4.6, 6.3, 7.6], "r²SCAN+rVV10": [4.0, 5.9, 7.2], "optB88-vdW": [4.9, 6.6, 7.8], "RPBE": [7.0, 8.3, 9.3], "range": [3.0, 2.4, 2.1], "range_without_RPBE": [0.9, 0.7, 0.6]}}}, "in_rev-vdW-DF2": {"apart": {"CH3CHCH*": "C to 2 Sc; C to 1 Sc", "CH3CCH*": "C to 2 Sc and 1 Si (×2)", "H*": "H to 2 Sc"}, "along_the_path": {"before": {"eV_against_the_top_on_the_structures_mesh": -1.16, "parting_C3–H4_Å": 1.12, "bonded": "C to 2 Sc; C to 1 Sc"}, "top": {"eV_against_the_top_on_the_structures_mesh": 0.0, "parting_C3–H4_Å": 1.8, "bonded": "C to 2 Sc; C to 1 Sc; H to 1 Sc"}, "after": {"eV_against_the_top_on_the_structures_mesh": -0.26, "parting_C3–H4_Å": 2.71, "bonded": "C to 2 Sc; C to 1 Sc; H to 2 Sc and 1 Si"}}, "at_the_top": {"bonds_to_the_slab_Å": {"C1–Sc(s)": [2.32, 2.37], "C3–Sc(s)": [2.21], "H4–Sc(s)": [1.99]}, "own_bonds_Å": {"C1–H2": 1.12, "C1–C3": 1.33, "C3–C5": 1.49, "C5–H6": 1.1, "C5–H7": 1.1, "C5–H8": 1.1}, "bader_charge_e": -1.25, "bader_charges_e": {"C1": -0.57, "H2": -0.02, "C3": -0.35, "H4": -0.34, "C5": 0.04, "H6": -0.01, "H7": -0.01, "H8": -0.0}, "work_function_eV": {"clean": 2.93, "with_it": 3.19}, "d_band_centre_of_the_bonded_atoms_when_clean_eV": 1.38, "largest_move_of_a_slab_atom_Å": 0.36, "wavenumbers_cm-1": "797i 66 94 110 185 216 278 335 414 582 648 896 928 996 1054 1160 1340 1414 1422 1538 2749 2898 2955 2963", "structure_Å": "C1 0.00 0.00 1.89; H2 -0.23 -0.84 2.59; C3 0.39 1.19 2.33; H4 -0.27 2.34 1.11; C5 0.49 1.81 3.68; H6 -0.07 2.76 3.72; H7 0.08 1.15 4.47; H8 1.53 2.05 3.94; Sc(s) 1.17 1.26 0.26; Sc(s) -0.95 -1.22 0.16"}}, "run_times": ["a search for a fragment's poses with the learned potential PET-MAD (72 atoms): 406 s on 16 vCPUs (AMD EPYC).", "a search for a step's saddles with the learned potential PET-MAD (72 atoms): 1,278 s on 16 vCPUs (Intel Xeon).", "rev-vdW-DF2 search for a saddle and its ends in our DFT code, with the learned potential PET-MAD choosing the steps, 2 runs (72 atoms): 380 to 1,077 s each on 16 vCPUs (AMD EPYC, Intel Xeon).", "rev-vdW-DF2 relaxation of a slab in our DFT code (64 atoms): 66 s on 16 vCPUs (Intel Xeon).", "rev-vdW-DF2 single point on a slab in our DFT code, with a search for lower electronic states, 3 runs (64 to 72 atoms): 26 to 242 s each on 16 vCPUs (AMD EPYC, Intel Xeon).", "r²SCAN+rVV10 single point on a slab in our DFT code, with a search for lower electronic states, 2 runs (64 to 72 atoms): 99 to 220 s each on 16 vCPUs (AMD EPYC, Intel Xeon).", "optB88-vdW single point on a slab in our DFT code, with a search for lower electronic states, 2 runs (64 to 72 atoms): 34 to 89 s each on 16 vCPUs (AMD EPYC, Intel Xeon).", "RPBE single point on a slab in our DFT code, with a search for lower electronic states, 2 runs (64 to 72 atoms): 35 to 48 s each on 16 vCPUs (AMD EPYC, Intel Xeon).", "searches for saddles and their ends with a learned potential, and not DFT (72 atoms): 20 s on one shared H100.", "rev-vdW-DF2 force constants of an adsorbate by finite differences in our DFT code, 2 runs (72 atoms): 433 to 649 s each on 16 vCPUs (Intel Xeon)."]}